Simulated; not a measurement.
{"formula": "Tm2CrS4", "space_group": "Pca2_1", "property": "effective masses", "method": {"name": "r²SCAN without spin–orbit coupling or phonons, as the bare bands' conductivity masses, averaged over each edge's carriers at 300 K", "program": "Our DFT code and BoltzTraP2 26.3.1", "known_error": "We have no test on magnets, whose masses depend strongly on the functional."}, "notes": ["A carrier's mass is the harmonic mean over directions.", "The distance to the next band is the least at one k-point, among the states within 0.1 eV of the edge.", "Real 4f levels, which are left out, can lie within the gap, and then take the place of a band edge.", "The moments are held in their order, which a real crystal may have lost at 300 K. Another order, even of nearly the same energy, can halve or double a heavy mass.", "The remaining notes are on the crystal's structure and ground state.", "Tm is calculated as trivalent, with its 4f electrons held in the core, so their moment and levels are left out. Its PAW file is pslibrary's, regenerated with an added f projector that was set by agreement with VASP.", "r²SCAN can choose the wrong magnetic order, or give one to a crystal that really has none.", "r²SCAN puts the magnetic metals Cr, Fe and Co too low in energy beside many of their compounds, so this crystal's energy above the hull may be too high."], "caution": "Some of these results are doubtful; see the notes after them.", "values": {"electron_mass_mₑ": 0.64, "electron_masses_by_direction_mₑ": {"along b": 0.33, "along a": 1.1, "along c": 1.2}, "electron_density_of_states_mass_mₑ": 0.74, "effective_density_of_conduction_states_at_300_K_per_cm3": 1.6e+19, "conduction_bottom_at": "Γ", "distance_to_the_next_conduction_band_of_its_spin_eV": 0.14, "hole_mass_mₑ": 2.6, "hole_masses_by_direction_mₑ": {"along b": 1.6, "along a": 3.4, "along c": 4.1}, "hole_density_of_states_mass_mₑ": 2.6, "effective_density_of_valence_states_at_300_K_per_cm3": 1.1e+20, "valence_top_at": "Γ", "distance_to_the_next_valence_band_of_its_spin_eV": 0.0}, "structure": {"cell": {"a": 12.438, "b": 7.413, "c": 12.442}, "sites": [["Tm", "4a", 0.1074, 0.1137, 0], ["Tm", "4a", 0.1288, 0.615, 0.361], ["Tm", "4a", 0.1347, 0.3657, 0.6935], ["Tm", "4a", 0.134, 0.8657, 0.6969], ["Cr", "4a", 0.1096, 0.6158, 0.9937], ["Cr", "4a", 0.1273, 0.1172, 0.3635], ["S", "4a", 0.009, 0.1175, 0.8085], ["S", "4a", 0.0258, 0.6178, 0.817], ["S", "4a", 0.0296, 0.6161, 0.5551], ["S", "4a", 0.0506, 0.1175, 0.5481], ["S", "4a", 0.21, 0.1147, 0.1865], ["S", "4a", 0.212, 0.6165, 0.1647], ["S", "4a", 0.2256, 0.8558, 0.9143], ["S", "4a", 0.238, 0.3522, 0.9083]], "relaxed_in": "r²SCAN", "starting_structure": "a calculated one from the Materials Project"}, "ground_state": {"method": "r²SCAN", "program": "our DFT code", "energy_above_hull_meV_per_atom": 25, "magnetic_order_without_4f_moments": "antiferromagnetic"}, "notes_on_the_results": {"notes": ["The gap of these bands, 0.27 eV, is well under HSE06's, 1.15, but HSE06 can overstate the gaps of such compounds, so either may be the nearer.", "The real crystal may be a metal, without these band edges.", "The remaining notes are on the crystal's structure and ground state.", "Calculated moments can open a gap as narrow as this crystal's in one that is really a metal, as r²SCAN's do in TaSe₂, though a real gap may also be wider."]}, "run_times": {"this_property": ["Our DFT code, r²SCAN single point with band energies, 9 runs (56 atoms, 45 k-points, spin-polarised): from 9.7 min (bands at 20 k-points) to 41 min (bands at 116 k-points) on 16 vCPUs, summing to 4.0 h.", "BoltzTraP2, band interpolation and Boltzmann transport (56 atoms, 14 bands, 424 irreducible k-points): 8 s on 4 vCPUs (AMD EPYC).", "Together these used 63 vCPU-hours."]}}